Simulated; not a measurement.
{"formula": "Ta11Nb", "space_group": "Cmmm", "property": "electric field gradients and quadrupole couplings", "method": {"name": "r²SCAN", "program": "dft", "known_error": "In our tests on 74 crystals, 83 quadrupole couplings of various elements lay typically 10% from the measured ones, and within 25% four times in five, though small ones can be far off."}, "notes": ["Spin–orbit coupling is left out, which can move the gradients at and beside Ta. In our tests it moved some heavy elements' by next to nothing, and Bi's in Bi₂Se₃ by over half."], "caution": "Some of these results are doubtful; see the notes after them.", "values": {"sites": null}, "structure": {"cell": {"a": 4.671, "b": 14.017, "c": 6.62}, "sites": [["Ta", "2a", 0, 0, 0], ["Ta", "4i", 0, 0.3336, 0], ["Ta", "4j", 0, 0.3312, 0.5], ["Ta", "4l", 0, 0.5, 0.2521], ["Ta", "8n", 0, 0.1659, 0.2497], ["Nb", "2d", 0, 0, 0.5]], "relaxed_in": "r²SCAN", "starting_structure": "a guess, made by putting other elements into another crystal's structure, and relaxing or resizing it with learned potentials"}, "ground_state": {"method": "r²SCAN", "program": "dft", "energy_above_hull_meV_per_atom": 8, "magnetic_order": "none"}, "notes_on_the_results": {"notes": ["The gradients are for atoms at rest. Vzz is the tensor's principal value of largest size, in 10²¹ V/m², and η its asymmetry. C_Q is the size of eQVzz/h, for ⁹³Nb, which has spin 9/2 and Q = −320 mb (Stone, IAEA, INDC(NDS)-0833, 2021). A site's number counts its element's sites in the structure's order. None is given as a value, since a gradient at Nb didn't settle.", "The gradient at Nb didn't settle, since its Vzz of about −0.16 changes by 0.20 on a coarser mesh of k-points.", "Vzz at other sites: Ta1 +1.56, Ta2 −0.15, Ta3 +0.24 (with η = 0.84, so of unsure sign), Ta4 −2.39, Ta5 +1.95. Vzz at Ta1, Ta2, Ta3 and Ta5 is unsure, since it changes much with the k-points.", "At another element's site that isn't called unsure, a coarser mesh of k-points may change the gradient by up to a quarter, or by 0.04 × 10²¹ V/m² where it is small."]}, "run_times": {"this_property": ["r²SCAN single point with electric field gradients, 2 runs (12 atoms): 11 s (432 k-points) and 16 s (900 k-points) on 16 vCPUs (AMD EPYC)."]}}